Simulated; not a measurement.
{"series": "Core levels after a step on hydroxylated monoclinic ZrO₂(-111), with 4.5 bridging OH per nm²: H₂O replaces one NMe₂ of grafted ZrCp(NMe₂)₃", "what_changes": "the number of ligands lost to the surface before", "about": "These values are gathered from the members' own records, and the series may have further members that aren't given here. A pair of members is compared in the methods that have both. The methods disagree on it if two put it in opposite orders, each by more than any stated margin, and it's otherwise too close to tell if one is within that margin. Signs are counted likewise. A percentage is null where the mean size is within the margin. Agreement between methods doesn't show that they're right.", "quantities": [{"quantity": "Zr 3d5/2 binding energy from the clean face's vacuum level, in eV", "methods_and_checks": ["Plane-wave PAW DFT in VASP 6.6.1, as the difference of total energies with and without a core hole, corrected on a surface for the hole's periodic images. Each functional takes the same structure, which r²SCAN+rVV10 in our DFT code relaxed, mostly from a learned potential's proposal. Each element's binding energies are tied to one measured line, so the functionals' agreement on their size shows little, and it's their changes between members that test them. The runs have a frozen core, and on our test molecules r²SCAN's 2p shifts of Al, Si, P and S were on average 6 to 7% larger than all-electron PySCF's, by up to 0.6 eV, and some metals' were off by as large a share or more. A small shift whose initial- and final-state parts nearly cancel can be off by a larger one. A member with unlike atoms of an element gives the sort that its note names. Unless the quantity names an element, that atom can be of another element from one member to the next, as the one that binds comes first. Outside metals each face has its own zero, its vacuum level, so a change of binding energy between faces includes that of their potentials, and spectra wouldn't show it as it stands. Members can differ in their site and coverage, and their own records have the known errors."], "members": [{"member": "1", "note": "3d5/2 of Zr in C7H12NOZr, bonded to O, N and 5 C, and to 2 O of the surface; its sort is unchecked against measurements", "r²SCAN": 185.87, "HSE06": 185.81, "PBEsol": 185.61}, {"member": "2", "note": "3d5/2 of Zr in C5H6OZr, bonded to O and 5 C, and to 3 O of the surface; its sort is unchecked against measurements", "r²SCAN": 185.85, "HSE06": 185.8, "PBEsol": 185.58}], "agreement": {"margin": 0.1, "all methods": {"on_each_member's_sign": {"agree": 2, "disagree": 0}, "on_each_pair's_order": {"agree": 0, "disagree": 0, "too_close_to_tell": 1}}, "HSE06 against r²SCAN": {"on_each_member's_sign": {"agree": 2, "disagree": 0}, "on_each_pair's_order": {"agree": 0, "disagree": 0, "too_close_to_tell": 1}, "mean_difference": -0.055, "mean_absolute_difference_as_percent_of_the_mean_size": 0.0, "mean_absolute_difference_in_changes_between_members_as_percent_of_their_mean_size": null}, "PBEsol against r²SCAN": {"on_each_member's_sign": {"agree": 2, "disagree": 0}, "on_each_pair's_order": {"agree": 0, "disagree": 0, "too_close_to_tell": 1}, "mean_difference": -0.265, "mean_absolute_difference_as_percent_of_the_mean_size": 0.1, "mean_absolute_difference_in_changes_between_members_as_percent_of_their_mean_size": null}}}, {"quantity": "O 1s binding energy from the clean face's vacuum level, in eV", "methods_and_checks": ["Plane-wave PAW DFT in VASP 6.6.1, as the difference of total energies with and without a core hole, corrected on a surface for the hole's periodic images. Each functional takes the same structure, which r²SCAN+rVV10 in our DFT code relaxed, mostly from a learned potential's proposal. Each element's binding energies are tied to one measured line, so the functionals' agreement on their size shows little, and it's their changes between members that test them. The runs have a frozen core, and on our test molecules r²SCAN's 2p shifts of Al, Si, P and S were on average 6 to 7% larger than all-electron PySCF's, by up to 0.6 eV, and some metals' were off by as large a share or more. A small shift whose initial- and final-state parts nearly cancel can be off by a larger one. A member with unlike atoms of an element gives the sort that its note names. Unless the quantity names an element, that atom can be of another element from one member to the next, as the one that binds comes first. Outside metals each face has its own zero, its vacuum level, so a change of binding energy between faces includes that of their potentials, and spectra wouldn't show it as it stands. Members can differ in their site and coverage, and their own records have the known errors."], "members": [{"member": "1", "note": "1s of O in C7H12NOZr, bonded to H and Zr, and to Zr of the surface; its sort is unchecked against measurements", "r²SCAN": 536.66, "HSE06": 536.67, "PBEsol": 536.68}, {"member": "2", "note": "1s of O in C5H6OZr, bonded to H and Zr, and to Zr of the surface; its sort is unchecked against measurements", "r²SCAN": 535.82, "HSE06": 535.82, "PBEsol": 535.87}], "agreement": {"margin": 0.1, "all methods": {"on_each_member's_sign": {"agree": 2, "disagree": 0}, "on_each_pair's_order": {"agree": 1, "disagree": 0}}, "HSE06 against r²SCAN": {"on_each_member's_sign": {"agree": 2, "disagree": 0}, "on_each_pair's_order": {"agree": 1, "disagree": 0}, "mean_difference": 0.005, "mean_absolute_difference_as_percent_of_the_mean_size": 0.0, "mean_absolute_difference_in_changes_between_members_as_percent_of_their_mean_size": 1.2}, "PBEsol against r²SCAN": {"on_each_member's_sign": {"agree": 2, "disagree": 0}, "on_each_pair's_order": {"agree": 1, "disagree": 0}, "mean_difference": 0.035, "mean_absolute_difference_as_percent_of_the_mean_size": 0.0, "mean_absolute_difference_in_changes_between_members_as_percent_of_their_mean_size": 3.6}}}, {"quantity": "C 1s binding energy from the clean face's vacuum level, in eV", "methods_and_checks": ["Plane-wave PAW DFT in VASP 6.6.1, as the difference of total energies with and without a core hole, corrected on a surface for the hole's periodic images. Each functional takes the same structure, which r²SCAN+rVV10 in our DFT code relaxed, mostly from a learned potential's proposal. Each element's binding energies are tied to one measured line, so the functionals' agreement on their size shows little, and it's their changes between members that test them. The runs have a frozen core, and on our test molecules r²SCAN's 2p shifts of Al, Si, P and S were on average 6 to 7% larger than all-electron PySCF's, by up to 0.6 eV, and some metals' were off by as large a share or more. A small shift whose initial- and final-state parts nearly cancel can be off by a larger one. A member with unlike atoms of an element gives the sort that its note names. Unless the quantity names an element, that atom can be of another element from one member to the next, as the one that binds comes first. Outside metals each face has its own zero, its vacuum level, so a change of binding energy between faces includes that of their potentials, and spectra wouldn't show it as it stands. Members can differ in their site and coverage, and their own records have the known errors."], "members": [{"member": "1", "note": "1s of C in C7H12NOZr, bonded to 3 H and N; its sort is unchecked against measurements", "r²SCAN": 290.02, "HSE06": 290.06, "PBEsol": 289.97}, {"member": "2", "note": "1s of C in C5H6OZr, bonded to H, 2 C and Zr; its sort is unchecked against measurements", "r²SCAN": 289.25, "HSE06": 289.37, "PBEsol": 289.32}], "agreement": {"margin": 0.1, "all methods": {"on_each_member's_sign": {"agree": 2, "disagree": 0}, "on_each_pair's_order": {"agree": 1, "disagree": 0}}, "HSE06 against r²SCAN": {"on_each_member's_sign": {"agree": 2, "disagree": 0}, "on_each_pair's_order": {"agree": 1, "disagree": 0}, "mean_difference": 0.08, "mean_absolute_difference_as_percent_of_the_mean_size": 0.0, "mean_absolute_difference_in_changes_between_members_as_percent_of_their_mean_size": 10.4}, "PBEsol against r²SCAN": {"on_each_member's_sign": {"agree": 2, "disagree": 0}, "on_each_pair's_order": {"agree": 1, "disagree": 0}, "mean_difference": 0.01, "mean_absolute_difference_as_percent_of_the_mean_size": 0.0, "mean_absolute_difference_in_changes_between_members_as_percent_of_their_mean_size": 15.6}}}, {"quantity": "shift from the substrate's own line, of a surface atom that the species has changed, in eV", "methods_and_checks": ["Plane-wave PAW DFT in VASP 6.6.1, as the difference of total energies with and without a core hole, corrected on a surface for the hole's periodic images. Each functional takes the same structure, which r²SCAN+rVV10 in our DFT code relaxed, mostly from a learned potential's proposal. Each element's binding energies are tied to one measured line, so the functionals' agreement on their size shows little, and it's their changes between members that test them. The runs have a frozen core, and on our test molecules r²SCAN's 2p shifts of Al, Si, P and S were on average 6 to 7% larger than all-electron PySCF's, by up to 0.6 eV, and some metals' were off by as large a share or more. A small shift whose initial- and final-state parts nearly cancel can be off by a larger one. A member with unlike atoms of an element gives the sort that its note names. Unless the quantity names an element, that atom can be of another element from one member to the next, as the one that binds comes first. Outside metals each face has its own zero, its vacuum level, so a change of binding energy between faces includes that of their potentials, and spectra wouldn't show it as it stands. Members can differ in their site and coverage, and their own records have the known errors."], "members": [{"member": "1", "note": "3d5/2 of surface Zr bonded to 6 O, and to O of the species; its sort is unchecked against measurements", "r²SCAN": 0.28, "HSE06": 0.31, "PBEsol": 0.26}, {"member": "2", "note": "3d5/2 of surface Zr bonded to 6 O, and to O of the species; its sort is unchecked against measurements", "r²SCAN": 0.05, "HSE06": 0.05, "PBEsol": 0.04}], "agreement": {"margin": 0.1, "all methods": {"on_each_member's_sign": {"agree": 1, "disagree": 0, "too_close_to_tell": 1}, "on_each_pair's_order": {"agree": 1, "disagree": 0}}, "HSE06 against r²SCAN": {"on_each_member's_sign": {"agree": 1, "disagree": 0, "too_close_to_tell": 1}, "on_each_pair's_order": {"agree": 1, "disagree": 0}, "mean_difference": 0.015, "mean_absolute_difference_as_percent_of_the_mean_size": 9.1, "mean_absolute_difference_in_changes_between_members_as_percent_of_their_mean_size": 13.0}, "PBEsol against r²SCAN": {"on_each_member's_sign": {"agree": 1, "disagree": 0, "too_close_to_tell": 1}, "on_each_pair's_order": {"agree": 1, "disagree": 0}, "mean_difference": -0.015, "mean_absolute_difference_as_percent_of_the_mean_size": 9.1, "mean_absolute_difference_in_changes_between_members_as_percent_of_their_mean_size": 4.3}}}]}